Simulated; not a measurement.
{"material": "amorphous Ta₂O₅", "defect": "Bi in place of Ta", "method": "These results are calculated by density functional theory, in the hybrid HSE06 unless a key names another functional. The film is modelled by 6 periodic cells, with no surface, which were chosen from 8 for a low energy and a wide gap. First the learned potential PET-MAD-S 1.6 quenched them from the melt at about 70 K/ps, with springs to keep hot anions from pairing. r²SCAN then aged each by keeping whichever of over 100 local disturbances lowered it, and r²SCAN+rVV10 relaxed it to zero stress. Plain r²SCAN then relaxed its atoms once more. Each site is a random Ta atom of a cell. The film only relaxes about the defect, and isn't melted or annealed with it, so an impurity that was there during growth may be bonded otherwise. Our plane-wave PAW DFT code relaxed each charge at fixed volume and spin, first in r²SCAN (500 eV) from distorted starts and from the neighbouring charges' structures, and then in HSE06 (450 eV) from the best of those, at Γ. Spin–orbit coupling and zero-point motion are left out. Charged cells have Kumagai and Oba's correction, and vertical levels that of Gake et al., both in our own code, with the film's dielectric constants from perturbation theory in r²SCAN, at Γ in one to three of its cells.", "known_error": "In our tests, mostly on vacancies, H and main-group guests in oxides and nitrides, a site's thermodynamic level in HSE06 moved by 0.05 eV in VASP at the same structures (root mean square), by 0.2 in a cell four times as large, and by 0.2 with 60% more starts, which moved a mean of six sites by 0.1. Most hardly moved, and a few by 1 eV or more. Those starts moved HSE06's vertical levels by 0.4 eV, and formation energies in both HSE06 and r²SCAN by 0.2, apart from two sites in Si₃N₄. Where we compared them, HSE06's gaps of such cells lay from about 1.5 eV under measured ones (SiO₂ and AlN) to about 1 over (Nb₂O₅), so whether a level near an edge is in a real film's gap isn't settled.", "check_against_measurements": "In HSE06, eleven vertical levels in amorphous oxides were 0.9 eV from measured absorption, photoemission and detrapping energies (root mean square), which misses our bar of 0.6, though an absorption also has the attraction that these leave out. The error in a change was 1.2 eV, against 2.1 for predicting none. HSE06's thermodynamic levels in two silicate glasses failed against redox potentials in melts: under 80% of pairs were in order, and changes were worse than predicting none. A melt compensates each charge and these cells don't, and the errors follow the defect's charge, by about 1 eV for each unit.", "definitions": "A level is the Fermi level at which two relaxed charges are equal in energy, whatever barrier lies between them. A vertical level keeps the atoms of its first charge, and has no attraction between electron and hole. Each method's edges are its own highest filled and lowest empty levels of the same cell with nothing added. They can be tail states, and they and the film's own traps can lie on the miscoordinated atoms that a fast quench leaves. U is the level at which a charge gains an electron less that at which it loses one. It is given only at sites where every carrier is on or beside the defect, and the spin on the Bi changes in both steps with no bond between anions made or broken, so its mean needn't be the difference of the mean levels. A carrier counts as spread if under about half of it lies in a sphere of 15 atoms' volume. So small a cell can't hold a shallow, hydrogen-like state. A state with no unpaired electron is spin-restricted. Each method has its own state of each charge, which is the lowest that it found, except that one with a spread carrier has to be 0.7 eV lower to count, and one with a carrier trapped elsewhere 0.5 eV. Charges that weren't tried can be lower, as the film itself can trap further carriers. A bond is any contact within 0.45 Å of the covalent radii's sum that no third atom bridges at over 80°. Formation energies have the Fermi level at the method's own valence edge, and exchange atoms with rhombohedral Bi and bcc Ta. They leave out what the glass itself gained, where undoing the defect shows a gain. If the Bi held all the change, its formal valence would be the charge plus 5. An atom's spin or share is that in its Voronoi cell.", "charges_tried": ["+1", "0", "−1", "−2", "−3"], "site": "1 of 6", "place_angstrom": [1.1, 9.34, 3.69], "bonds_of_the_Ta_that_was_there_in_r2scan": "O at 1.88, O at 1.90, O at 1.90, O at 1.97, O at 2.03, O at 2.27 Å", "the_host_cells_atoms_by_number_of_bonds_in_r2scan": {"O": {"2": 53, "3": 22}, "Ta": {"5": 9, "6": 20, "7": 1}}, "structure_before_relaxing_made_from_the_r2scan_host": {"lattice_angstrom": [[11.413, -0.349, -0.217], [-0.349, 11.32, 0.13], [-0.217, 0.13, 11.125]], "positions_angstrom": {"O1": [8.39, 8.03, 9.64], "O2": [5.21, 3.06, 1.51], "O3": [7.69, 10.3, 8.72], "O4": [4.25, 1.83, 8.13], "O5": [6.27, 1.08, 4.28], "O6": [5.85, 6.81, 9.1], "O7": [4.13, 5.44, 6.31], "O8": [10.69, 1.02, 4.06], "O9": [8.63, 0.53, 6.04], "O10": [5.92, 9.08, 10.5], "O11": [3.2, 9.25, 10.87], "O12": [-0.06, 3.34, 7.17], "O13": [9.57, 10.36, 0.02], "O14": [6.86, 10.73, 1.04], "O15": [0.57, 10.47, 2.25], "O16": [1.5, 1.7, 1.94], "O17": [8.65, 8.27, 1.44], "O18": [6.28, 3.87, 9.94], "O19": [6.14, 5.51, 0.68], "O20": [3.11, 7.39, 8.04], "O21": [9.28, 5.94, 2.8], "O22": [1.87, -0.03, 10.65], "O23": [9.98, 3.54, 9.46], "O24": [7.25, 4.32, 3.04], "O25": [9.88, 3.52, 2.8], "O26": [8.43, 2.85, 4.96], "O27": [3.79, 1.83, 3.54], "O28": [4.26, 0.06, 5.82], "O29": [0.79, 9.4, 8.11], "O30": [2.76, 4.32, 2.14], "O31": [4.85, 0.27, 10.2], "O32": [7.99, 2.65, 7.74], "O33": [5.07, 8.6, 1.82], "O34": [8.62, 4.3, 0.26], "O35": [10.56, 4.83, 5.13], "O36": [10.38, 7.06, 7.51], "O37": [-0.1, 9.56, 10.89], "O38": [4.64, -0.11, 1.82], "O39": [7.36, 7.9, 7.12], "O40": [9.51, 7.58, 5.26], "O41": [2.03, 5.76, 4.74], "O42": [10.84, 8.05, 3.03], "O43": [1.51, 5.67, 7.2], "O44": [3.31, 2.27, -0.01], "O45": [3.38, 6.04, 10.67], "O46": [-0.06, 10.22, 5.11], "O47": [5.37, 9.81, 4.08], "O48": [7.79, 2.05, 1.37], "O49": [1.08, 4.5, 9.56], "O50": [0.58, 5.94, 2.25], "O51": [5.66, 3.14, 6.14], "O52": [4.26, 6.37, 3.05], "O53": [8.23, 5.36, 8.29], "O54": [10.3, 0.76, 1.53], "O55": [6.51, 0.71, 7.27], "O56": [1.75, 1.97, 8.68], "O57": [1.31, 8.18, 5.63], "O58": [0.87, 3.44, 4.14], "O59": [4.16, 7.89, 5.22], "O60": [0.0, 1.75, 10.65], "O61": [-0.08, 3.71, 1.16], "O62": [7.08, 7.5, 3.71], "O63": [2.76, 10.75, 8.67], "O64": [1.24, 7.51, 9.92], "O65": [10.34, 6.47, 0.13], "O66": [8.16, 1.45, 9.95], "O67": [2.15, 7.98, 2.87], "O68": [8.76, 9.84, 3.85], "O69": [7.89, 5.47, 5.55], "O70": [9.85, 9.88, 6.76], "O71": [5.2, 9.53, 7.87], "O72": [10.32, 0.97, 8.2], "O73": [2.59, 10.44, 4.03], "O74": [3.85, 4.58, 8.75], "O75": [2.52, 3.27, 6.22], "Ta76": [3.37, 2.61, 1.91], "Ta77": [4.61, 0.02, 3.74], "Ta78": [1.64, 9.44, 9.86], "Ta79": [-0.04, 2.52, 2.77], "Ta80": [3.16, 1.22, 9.7], "Ta81": [8.88, 4.51, 4.22], "Ta82": [5.29, 7.96, 3.55], "Ta83": [5.01, 10.03, 0.52], "Ta84": [5.13, 5.49, 10.12], "Ta85": [-0.27, 8.85, 6.7], "Ta86": [9.63, 10.88, 5.09], "Ta87": [9.72, 8.22, -0.1], "Ta88": [4.08, 3.7, 7.03], "Ta89": [6.92, 3.82, 1.33], "Ta90": [2.92, 6.97, 6.23], "Ta91": [0.11, 2.85, 9.08], "Ta92": [0.8, 4.33, 5.88], "Ta93": [10.36, 4.92, 1.32], "Ta94": [4.39, 11.24, 7.65], "Ta95": [8.16, 3.8, 9.28], "Ta96": [2.38, 6.06, 2.94], "Ta97": [8.63, 6.63, 6.84], "Ta98": [8.56, 0.57, 0.56], "Ta99": [8.53, 0.69, 8.09], "Ta100": [6.61, 8.67, 8.83], "Ta101": [0.32, 0.05, 0.55], "Ta102": [9.0, 7.9, 3.32], "Ta103": [2.12, 6.02, 9.21], "Ta104": [7.01, 1.89, 5.72], "Bi105": [1.1, 9.34, 3.69]}}, "gap_in_hse06_ev": 4.85, "gap_in_r2scan_ev": 3.75, "levels": [{"charges": "+1/0", "above_valence_edge_in_hse06_ev": 1.06, "below_conduction_edge_in_hse06_ev": 3.79, "above_valence_edge_in_r2scan_ev": 0.16, "notes_on_hse06": ["Here the spin changes on the atoms beside the Bi, and hardly on the Bi itself."]}, {"charges": "0/−1", "above_valence_edge_in_hse06_ev": 2.21, "below_conduction_edge_in_hse06_ev": 2.64, "above_valence_edge_in_r2scan_ev": 1.36}, {"charges": "−1/−2", "above_valence_edge_in_hse06_ev": 1.23, "below_conduction_edge_in_hse06_ev": 3.62, "above_valence_edge_in_r2scan_ev": 0.66}, {"charges": "−2/−3", "above_valence_edge_in_hse06_ev": 5.04, "below_conduction_edge_in_hse06_ev": -0.19, "above_valence_edge_in_r2scan_ev": 4.18, "notes_on_hse06": ["Here it lies above the conduction edge, so charge −3 is at best metastable."]}, {"charges": "0/−2", "above_valence_edge_in_hse06_ev": 1.72, "below_conduction_edge_in_hse06_ev": 3.13, "above_valence_edge_in_r2scan_ev": 1.01}], "vertical_levels": [{"from_charge": "+1", "to_charge": "0", "above_valence_edge_in_hse06_ev": 2.76, "below_conduction_edge_in_hse06_ev": 2.09}, {"from_charge": "0", "to_charge": "−1", "above_valence_edge_in_hse06_ev": 3.97, "below_conduction_edge_in_hse06_ev": 0.88}, {"from_charge": "−1", "to_charge": "0", "above_valence_edge_in_hse06_ev": 0.59, "below_conduction_edge_in_hse06_ev": 4.27}, {"from_charge": "−1", "to_charge": "−2", "above_valence_edge_in_hse06_ev": 2.39, "below_conduction_edge_in_hse06_ev": 2.46}, {"from_charge": "−2", "to_charge": "−1", "above_valence_edge_in_hse06_ev": 0.39, "below_conduction_edge_in_hse06_ev": 4.47}, {"from_charge": "−3", "to_charge": "−2", "above_valence_edge_in_hse06_ev": 3.59, "below_conduction_edge_in_hse06_ev": 1.26}], "u_by_charge_in_hse06_ev": {"−1": -0.98, "−2": 3.81}, "states_in_hse06": [{"charge": "+1", "unpaired_electrons": 1, "carriers": "on or beside the defect", "lowest_of_the_charges_tried_at_fermi_levels": "below 1.06 eV", "formation_energy_in_r2scan_ev": 8.36, "correction_included_in_hse06_ev": 0.17, "bonds_of_the_added_Bi": "O at 2.01, O at 2.17, O at 2.32, O at 2.40 Å", "new_bonds_between_anions": ["O15–O42 at 1.30 Å"], "atoms_with_most_spin": [{"atom": "O42", "spin": 0.47, "from_the_added_atom_angstrom": 2.6, "bonds": "O at 1.30, Ta at 2.31, Ta at 2.56 Å"}, {"atom": "O15", "spin": 0.46, "from_the_added_atom_angstrom": 2.7, "bonds": "O at 1.30, Ta at 2.19 Å"}], "other_minima": [{"uncorrected_energy_over_this_in_hse06_ev": 0.09, "unpaired_electrons": 1, "carriers": "some trapped elsewhere in the film"}, {"uncorrected_energy_over_this_in_hse06_ev": 0.54, "unpaired_electrons": 1}], "unpaired_electrons_tried_in_either_method": [1], "starts": {"HSE06": 4, "r²SCAN": 18}, "largest_force_ev_per_angstrom": 0.043, "relaxed_positions_of_atoms_that_moved_over_0.15_angstrom": {"O2": [5.52, 2.76, 2.11], "O5": [6.11, 0.96, 4.31], "O6": [5.85, 6.86, 9.32], "O7": [4.36, 5.47, 6.56], "O9": [8.63, 0.54, 5.85], "O10": [5.94, 9.3, 10.51], "O11": [3.15, 9.39, 11.03], "O12": [0.08, 3.26, 7.08], "O14": [6.82, 10.89, 1.13], "O15": [-0.13, 10.32, 2.43], "O16": [1.38, 1.4, 1.82], "O17": [8.52, 8.11, 1.48], "O18": [5.84, 4.05, 8.77], "O19": [5.59, 4.77, 0.48], "O21": [9.74, 6.2, 2.97], "O23": [9.74, 3.47, 9.24], "O24": [7.67, 4.72, 2.67], "O25": [10.09, 3.68, 2.71], "O26": [8.28, 2.92, 4.67], "O27": [3.51, 1.59, 3.71], "O28": [4.07, -0.2, 5.86], "O29": [0.7, 9.67, 8.24], "O30": [3.04, 3.98, 2.16], "O32": [7.92, 2.51, 7.49], "O33": [5.2, 8.6, 1.75], "O34": [7.89, 4.09, -0.36], "O35": [10.7, 4.71, 5.11], "O36": [10.34, 7.23, 7.51], "O37": [-0.08, 9.68, 11.01], "O38": [4.55, 0.12, 1.85], "O40": [9.58, 7.75, 5.18], "O41": [2.31, 5.65, 4.81], "O42": [10.69, 8.83, 2.07], "O44": [3.62, 2.21, 0.05], "O45": [3.23, 6.12, 10.62], "O48": [8.0, 2.12, 1.33], "O49": [0.75, 4.65, 9.55], "O50": [1.09, 6.12, 2.43], "O52": [4.81, 5.9, 3.36], "O53": [8.27, 5.4, 8.03], "O54": [10.29, 0.93, 1.43], "O55": [6.47, 0.58, 7.12], "O56": [1.74, 2.18, 8.91], "O57": [1.38, 8.11, 5.98], "O58": [1.03, 3.37, 4.09], "O60": [-0.23, 1.73, 10.5], "O61": [0.24, 3.88, 1.21], "O64": [1.16, 7.64, 9.91], "O65": [10.45, 6.49, 0.3], "O66": [8.04, 1.29, 9.78], "O67": [3.1, 7.58, 2.82], "O69": [8.04, 5.64, 5.33], "O70": [9.81, 10.03, 6.75], "O72": [10.28, 1.02, 8.06], "O73": [2.54, 10.17, 3.78], "O74": [3.44, 4.57, 8.81], "O75": [2.71, 3.34, 6.31], "Ta76": [3.76, 2.23, 1.98], "Ta77": [4.42, -0.14, 3.88], "Ta81": [9.05, 4.54, 4.17], "Ta82": [5.04, 7.94, 3.46], "Ta83": [5.0, 10.17, 0.57], "Ta84": [4.89, 5.41, 9.92], "Ta85": [-0.25, 9.04, 6.82], "Ta86": [9.71, 10.87, 4.97], "Ta88": [4.3, 3.69, 7.21], "Ta90": [3.05, 6.87, 6.4], "Ta91": [-0.04, 2.94, 8.96], "Ta92": [1.02, 4.25, 5.84], "Ta93": [10.93, 5.17, 1.59], "Ta95": [7.93, 3.82, 8.93], "Ta96": [3.01, 5.66, 3.06], "Ta97": [8.65, 6.76, 6.74], "Ta99": [8.52, 0.59, 7.91], "Ta101": [0.32, 0.24, 0.5], "Ta102": [8.7, 7.91, 3.4], "Ta103": [1.94, 6.05, 9.23], "Bi105": [1.29, 8.59, 3.87]}}, {"charge": "0", "unpaired_electrons": 0, "lowest_of_the_charges_tried_at_fermi_levels": "above 1.06 eV and below 1.72 eV", "formation_energy_in_r2scan_ev": 8.53, "bonds_of_the_added_Bi": "O at 1.97, O at 2.01, O at 2.02, O at 2.06, O at 2.08, O at 2.29 Å", "other_minima": [{"uncorrected_energy_over_this_in_hse06_ev": 0.05, "unpaired_electrons": 0}], "unpaired_electrons_tried_in_either_method": [0], "starts": {"HSE06": 2, "r²SCAN": 17}, "largest_force_ev_per_angstrom": 0.018, "relaxed_positions_of_atoms_that_moved_over_0.15_angstrom": {"O15": [0.58, 10.62, 2.17], "O16": [1.56, 1.85, 2.05], "O42": [10.79, 8.1, 2.84], "O67": [2.29, 7.99, 2.74]}}, {"charge": "−1", "unpaired_electrons": 1, "carriers": "on or beside the defect", "formation_energy_in_r2scan_ev": 9.89, "correction_included_in_hse06_ev": -0.07, "bonds_of_the_added_Bi": "O at 2.03, O at 2.10, O at 2.18, O at 2.26, O at 2.30, O at 2.54 Å", "atoms_with_most_spin": [{"atom": "Bi105", "spin": 0.22}, {"atom": "O67", "spin": 0.2, "from_the_added_atom_angstrom": 2.3, "bonds": "Ta at 1.91, Bi at 2.26, Ta at 2.44 Å"}, {"atom": "O42", "spin": 0.16, "from_the_added_atom_angstrom": 2.3, "bonds": "Ta at 1.97, Ta at 2.24, Bi at 2.30 Å"}], "unpaired_electrons_tried_in_either_method": [1], "starts": {"HSE06": 2, "r²SCAN": 17}, "largest_force_ev_per_angstrom": 0.03, "relaxed_positions_of_atoms_that_moved_over_0.15_angstrom": {"O2": [5.35, 2.7, 1.8], "O3": [7.81, 10.2, 8.57], "O7": [4.25, 5.48, 6.55], "O10": [5.96, 9.27, 10.49], "O13": [9.45, 10.24, 0.2], "O14": [6.76, 10.83, 1.16], "O15": [0.81, 10.7, 2.1], "O16": [1.54, 1.88, 1.96], "O17": [8.24, 8.03, 1.38], "O18": [5.88, 4.11, 8.78], "O19": [5.7, 4.91, 0.44], "O21": [9.5, 6.06, 2.97], "O22": [1.73, 0.0, 10.52], "O23": [9.74, 3.46, 9.27], "O24": [7.45, 4.52, 2.82], "O25": [9.98, 3.64, 2.77], "O26": [8.31, 2.86, 4.82], "O27": [3.68, 1.74, 3.62], "O30": [2.98, 4.3, 2.08], "O32": [7.94, 2.55, 7.58], "O33": [5.17, 8.52, 1.74], "O34": [7.91, 3.99, -0.31], "O36": [10.38, 7.17, 7.4], "O38": [4.5, -0.19, 1.87], "O40": [9.56, 7.7, 5.11], "O41": [2.24, 5.67, 4.8], "O42": [10.5, 8.35, 2.19], "O44": [3.45, 2.15, 0.06], "O45": [3.25, 6.19, 10.56], "O46": [-0.13, 10.09, 4.92], "O48": [8.0, 2.06, 1.42], "O49": [0.8, 4.6, 9.61], "O50": [0.91, 6.24, 2.45], "O52": [4.67, 6.08, 3.27], "O53": [8.32, 5.49, 8.1], "O56": [1.75, 2.15, 8.81], "O57": [1.33, 8.06, 5.72], "O61": [0.08, 3.93, 1.23], "O64": [1.08, 7.56, 9.92], "O65": [10.25, 6.3, 0.22], "O66": [8.06, 1.19, 9.9], "O67": [2.89, 7.84, 2.82], "O69": [7.91, 5.58, 5.41], "O70": [9.97, 10.01, 6.66], "O73": [2.55, 10.34, 4.15], "O74": [3.45, 4.56, 8.83], "O75": [2.64, 3.34, 6.31], "Ta77": [4.48, -0.06, 3.81], "Ta84": [4.9, 5.46, 9.89], "Ta87": [9.64, 8.14, 0.13], "Ta88": [4.22, 3.72, 7.19], "Ta89": [6.9, 3.63, 1.35], "Ta93": [10.77, 5.17, 1.63], "Ta95": [7.95, 3.9, 8.96], "Ta96": [2.83, 5.94, 3.06], "Ta97": [8.64, 6.76, 6.69], "Ta102": [8.87, 7.99, 3.24], "Ta103": [1.92, 6.03, 9.2], "Bi105": [1.12, 9.11, 3.42]}}, {"charge": "−2", "unpaired_electrons": 0, "carriers": "on or beside the defect", "lowest_of_the_charges_tried_at_fermi_levels": "above 1.72 eV", "formation_energy_in_r2scan_ev": 10.55, "correction_included_in_hse06_ev": -0.04, "bonds_of_the_added_Bi": "O at 2.06, O at 2.15, O at 2.23, O at 2.43, O at 2.48 Å", "unpaired_electrons_tried_in_either_method": [0, 2], "starts": {"HSE06": 1, "r²SCAN": 21}, "largest_force_ev_per_angstrom": 0.026, "relaxed_positions_of_atoms_that_moved_over_0.15_angstrom": {"O2": [5.42, 2.71, 1.78], "O3": [7.81, 10.22, 8.57], "O7": [4.26, 5.49, 6.58], "O10": [5.96, 9.29, 10.47], "O13": [9.41, 10.25, 0.15], "O14": [6.77, 10.88, 1.13], "O15": [0.76, 10.76, 2.08], "O16": [1.59, 1.93, 2.02], "O17": [8.13, 7.9, 1.34], "O18": [5.89, 4.11, 8.77], "O19": [5.72, 4.94, 0.45], "O21": [9.58, 6.11, 2.99], "O22": [1.71, -0.01, 10.49], "O23": [9.77, 3.48, 9.26], "O24": [7.52, 4.57, 2.78], "O25": [10.03, 3.68, 2.78], "O26": [8.31, 2.9, 4.79], "O30": [3.07, 4.29, 2.06], "O32": [7.97, 2.56, 7.55], "O33": [5.24, 8.54, 1.72], "O34": [7.93, 4.03, -0.34], "O36": [10.37, 7.19, 7.39], "O40": [9.54, 7.73, 5.1], "O41": [2.25, 5.69, 4.85], "O42": [10.35, 8.48, 2.11], "O44": [3.47, 2.11, 0.06], "O45": [3.28, 6.2, 10.57], "O46": [-0.14, 10.11, 4.92], "O48": [8.05, 2.1, 1.4], "O49": [0.82, 4.6, 9.64], "O50": [1.01, 6.24, 2.45], "O52": [4.77, 5.96, 3.44], "O53": [8.32, 5.49, 8.07], "O56": [1.76, 2.16, 8.8], "O57": [1.34, 8.08, 5.82], "O61": [0.11, 3.94, 1.23], "O64": [1.08, 7.55, 9.92], "O65": [10.29, 6.33, 0.25], "O66": [8.06, 1.23, 9.87], "O67": [3.11, 7.73, 2.82], "O68": [8.65, 9.91, 3.74], "O69": [7.91, 5.6, 5.39], "O70": [9.93, 10.03, 6.67], "O74": [3.46, 4.55, 8.85], "O75": [2.66, 3.36, 6.32], "Ta76": [3.5, 2.49, 1.95], "Ta77": [4.49, -0.07, 3.82], "Ta84": [4.92, 5.47, 9.89], "Ta87": [9.58, 8.13, 0.17], "Ta88": [4.24, 3.74, 7.19], "Ta89": [6.94, 3.66, 1.33], "Ta93": [10.85, 5.2, 1.65], "Ta95": [7.98, 3.91, 8.93], "Ta96": [2.95, 5.9, 3.11], "Ta97": [8.64, 6.79, 6.66], "Ta102": [8.82, 8.01, 3.2], "Ta103": [1.94, 6.03, 9.21], "Bi105": [1.11, 9.08, 3.38]}}, {"charge": "−3", "unpaired_electrons": 1, "carriers": "on or beside the defect", "formation_energy_in_r2scan_ev": 14.72, "correction_included_in_hse06_ev": 0.11, "bonds_of_the_added_Bi": "O at 2.13, O at 2.23, O at 2.40, O at 2.41 Å", "atoms_with_most_spin": [{"atom": "Bi105", "spin": 0.56}], "other_minima": [{"uncorrected_energy_over_this_in_hse06_ev": -0.25, "unpaired_electrons": 1, "carriers": "some trapped elsewhere in the film"}], "unpaired_electrons_tried_in_either_method": [1], "starts": {"HSE06": 2, "r²SCAN": 18}, "largest_force_ev_per_angstrom": 0.047, "relaxed_positions_of_atoms_that_moved_over_0.15_angstrom": {"O2": [5.49, 2.71, 1.94], "O6": [5.85, 6.88, 9.25], "O7": [4.29, 5.47, 6.58], "O10": [5.95, 9.28, 10.5], "O12": [0.06, 3.24, 7.17], "O13": [9.37, 10.25, 0.15], "O14": [6.75, 10.93, 1.12], "O15": [0.61, 10.84, 2.13], "O16": [1.64, 1.94, 2.02], "O17": [8.14, 7.85, 1.33], "O18": [5.88, 4.09, 8.75], "O19": [5.66, 4.87, 0.47], "O21": [9.67, 6.12, 3.0], "O22": [1.73, 0.02, 10.53], "O23": [9.76, 3.49, 9.25], "O24": [7.6, 4.63, 2.73], "O25": [10.08, 3.68, 2.79], "O26": [8.29, 2.92, 4.74], "O27": [3.7, 1.62, 3.73], "O28": [4.17, -0.13, 5.87], "O29": [0.68, 9.61, 8.15], "O30": [3.19, 4.12, 2.14], "O32": [7.97, 2.53, 7.53], "O33": [5.24, 8.63, 1.76], "O34": [7.89, 4.05, -0.37], "O36": [10.35, 7.23, 7.4], "O38": [4.52, 0.01, 1.82], "O40": [9.54, 7.75, 5.1], "O41": [2.26, 5.66, 4.87], "O42": [10.33, 8.48, 2.06], "O44": [3.57, 2.1, 0.06], "O45": [3.29, 6.18, 10.59], "O48": [8.06, 2.13, 1.36], "O49": [0.82, 4.62, 9.65], "O50": [1.1, 6.13, 2.43], "O52": [4.86, 5.87, 3.55], "O53": [8.3, 5.46, 8.03], "O54": [10.32, 0.88, 1.4], "O56": [1.78, 2.18, 8.82], "O57": [1.36, 8.08, 5.99], "O61": [0.11, 3.91, 1.2], "O65": [10.34, 6.33, 0.26], "O66": [8.06, 1.26, 9.82], "O67": [3.24, 7.52, 2.72], "O69": [7.95, 5.62, 5.37], "O70": [9.81, 10.02, 6.7], "O73": [2.67, 10.1, 3.86], "O74": [3.46, 4.53, 8.85], "O75": [2.68, 3.34, 6.32], "Ta76": [3.61, 2.29, 2.0], "Ta77": [4.48, -0.19, 3.86], "Ta84": [4.92, 5.43, 9.9], "Ta85": [-0.21, 9.0, 6.63], "Ta86": [9.71, 10.86, 4.95], "Ta87": [9.58, 8.12, 0.18], "Ta88": [4.28, 3.74, 7.19], "Ta92": [0.96, 4.24, 5.92], "Ta93": [10.91, 5.18, 1.64], "Ta95": [7.97, 3.88, 8.91], "Ta96": [3.06, 5.72, 3.16], "Ta97": [8.64, 6.81, 6.67], "Ta99": [8.57, 0.6, 7.94], "Ta101": [0.2, -0.01, 0.46], "Ta102": [8.86, 7.99, 3.21], "Ta103": [1.96, 6.03, 9.21], "Bi105": [1.24, 8.85, 2.89]}}]}